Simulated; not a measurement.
{"formula": "Cu3POSe3", "space_group": "Cm", "property": "point defect", "of": {"defect": "Se vacancy", "site": ["Se", "2a", 0.9981, 0, 0.364]}, "method": {"name": "r²SCAN supercell at one k-point, searched from several starting structures in PBEsol, corrected for its size, and set against HSE06's band edges", "program": "VASP 6.6.1, with our DFT code for the band edges and the permittivity, and pydefect 0.10.1 for the correction", "known_error": "Seven anion vacancies' levels were 0.6 eV from measured ones on average; formation energies were 0.5 eV off for Schottky and Frenkel pairs, nearly all in halides, and a like calculation of neutral oxygen vacancies was 0.8 eV off."}, "notes": ["Only the nearest neighbours are listed, so longer bonds may be left out.", "The remaining notes are on the crystal's structure and ground state.", "r²SCAN binds monovalent Cu in oxides too weakly against divalent Cu and the metal, by about 0.1 eV for each Cu atom in our test against measurement. So it makes Cu₂O unstable against CuO and Cu, though the real one is stable.", "r²SCAN puts Cu's and Ag's filled d levels too high, so such a compound's gap is typically 0.6 to 1.1 eV too narrow, and can close."], "caution": "Some of these results are doubtful; see the notes after them.", "values": {"host_band_gap_eV": 1.27, "stable_charges": [0], "further_charges_may_be_stable": true, "transition_levels": [], "formation_energy_with_fermi_level_at_valence_band_top_eV": {"0": 1.38}, "formation_energy_with_fermi_level_in_mid_gap_eV": 1.38, "growth_for_these_energies": {"favours_the_defect": "most", "chemical_potentials_from_elements_at_0_K_eV": {"Se": -0.25}, "in_equilibrium_with": ["the phases into which the crystal would decompose, in its place", "solid CuP₂ from the Materials Project", "solid CuSe from our own calculations", "solid Cu₃PSe₄ from the Materials Project"]}}, "structure": {"cell": {"a": 8.215, "b": 7.454, "c": 6.353, "beta": 129.07}, "sites": [["Cu", "2a", 0, 0, 0], ["Cu", "4b", 0.1694, 0.282, 0.5932], ["P", "2a", 0.6441, 0, 0.1264], ["O", "2a", 0.5835, 0, 0.31], ["Se", "2a", 0.9981, 0, 0.364], ["Se", "4b", 0.0346, 0.264, 0.8372]], "relaxed_in": "r²SCAN", "starting_structure": "a calculated one from the Open Quantum Materials Database"}, "ground_state": {"method": "r²SCAN", "program": "our DFT code", "energy_above_hull_meV_per_atom": 122, "magnetic_order": "none"}, "notes_on_the_results": {"notes": ["Charges from +2 to 0 were calculated, in a supercell of 48 atoms whose images lie 9.9 Å apart. There, at one mean-value k-point, away from Γ, VASP relaxed seven defect structures with PBEsol, and then, with r²SCAN, the best at each charge that the defect held. A relaxation stops, often at its first step in the second functional, once it is predicted to gain under 4 meV more in the first or 8 meV in the second, and that gain is counted. One that runs out of steps may have up to 50 meV left. The size correction (after Kumagai and Oba) uses a static permittivity of 9.6 to 15.2 by axis. Of two sites it is on the one that is lowest at a charge of +2, by 0.00 eV in PBEsol. Its other charges were started only there, and on another site its levels may differ.", "Aligned by the mean electrostatic potential, HSE06's valence-band top lies 0.58 eV below r²SCAN's, and its conduction-band bottom 0.20 eV above r²SCAN's, whose gap is 0.49 eV with the supercell's settings. Unless it is said below, a deep level stays put while those edges move, so its depth changes by that edge's shift.", "The defect seems to be neutral at every Fermi level, with no level in the gap.", "At a charge of 0, one Cu atom nearby moves 1.0 Å towards the site, and then has 1 P at 2.21 Å, 2 Se at 2.46 to 2.52 Å and 2 Cu at 2.76 to 2.90 Å, while 4 other Cu atoms move 0.5 to 0.7 Å.", "These energies put the crystal 122 meV per atom above its competing phases of other formulas, so it is taken as level with them, which narrows the chemical potentials' range or fixes them.", "At a charge of 0 at least one starting structure didn't settle, or rearranged the whole cell, and is left out. No run was made at a negative charge, since the search stops where PBEsol shows no level of the defect's own for more electrons, so such a state isn't ruled out.", "A separate search, for the crystal's doping limits, found this defect lower, with a formation energy at the valence-band top of 2.86 eV at a charge of −2, though perhaps on another site. So a stable charge or a level may be missing or wrong here.", "O₂ is taken as no richer than at 1000 K and 1 bar, and all else is at 0 K. No growth is in equilibrium with so unstable a crystal. Its own atoms' chemical potentials are on average 0.12 eV higher than those that are used, and one element's may be many times that, which would shift the formation energies, but not the levels."]}, "run_times": {"this_property": ["Our DFT code, r²SCAN single point (8 atoms, 60 k-points): 7 s on 4 vCPUs (Intel Xeon 6975P-C).", "Our DFT code, HSE06 single point with band energies (8 atoms, 5×5×5 k-mesh, bands at 2 k-points): 2.2 min on 16 vCPUs (AMD EPYC).", "Our DFT code, r²SCAN single point with band energies (8 atoms, 128 k-points, bands at 4 k-points): 18 s on 4 vCPUs (Intel Xeon 6975P-C).", "Our DFT code, r²SCAN DFPT Γ-point phonons, permittivity and Born charges with their ground state (8 atoms, 252 k-points, further k-points of its own for the field's response): 2.5 min on 16 vCPUs (AMD EPYC).", "pydefect, finite-size charge corrections, 4 runs: 2 to 3 s each on 4 vCPUs, summing to 10 s.", "Its runs, timed or not, include those on the perfect crystal, and any on an element, but not those behind its hull of competing phases."]}}